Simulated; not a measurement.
{"formula": "Sr2ScWO6", "space_group": "R-3", "property": "dielectric response", "method": {"name": "r²SCAN+U (U = 3 eV on W) finite displacements for the vibrations and the Born charges, by forces and Berry phases, and HSE06 perturbation theory for the electronic permittivity, at 0 K, in its magnetic order and averaged over that order's domains", "program": "dft", "known_error": "In our tests of this method on magnetic insulators in which HSE06 gave a value, most of them with a U, the electronic permittivity was typically 5% from the measured one (12 crystals, whose mean errors reached 10%), and the static one typically 7% (15, many measured at room temperature, whose mean errors reached 21%), but no tested crystal had a moment on a 4d or 5d metal."}, "notes": ["Perturbation theory here doesn't take r²SCAN with spin, so the electronic permittivity is HSE06's, on the same structure.", "The indices and the reflectance, at normal incidence, hold well below the gap and above the vibrations, and the polarisability is by Clausius and Mossotti's relation. A single permittivity is a mean over directions, and the single index and the reflectance follow from the mean electronic permittivity. The principal indices are listed lowest first, and the birefringence is their spread.", "Tensors have x along a and y in the plane of a and b, and a Born tensor is that of the atom at its site's listed position, with a row for each direction of the field.", "The listed frequencies are harmonic, at Γ and transverse, with each degenerate set given once. Stability away from Γ wasn't calculated.", "The values leave out spin–orbit coupling.", "The remaining notes are on the crystal's structure and ground state.", "The gap in r²SCAN+U may be too narrow, but a U on Mo or W can also open a gap in a crystal that is really a metal.", "The magnetic orders were compared without spin–orbit coupling, which is strong on W, and can change which is lowest.", "r²SCAN+U can choose the wrong magnetic order, or give one to a crystal that really has none.", "A U can give moments to a compound with one d electron that really has none, as it does the metal SrVO₃, and VO₂, whose ions really pair.", "With a U, an order of the d orbitals can distort a crystal far more than it really does."], "caution": "Some of these results are doubtful; see the notes after them.", "structure": {"cell": {"a": 5.735, "c": 13.625}, "sites": [["Sr", "6c", 0, 0, 0.251], ["Sc", "3a", 0, 0, 0], ["W", "3b", 0, 0, 0.5], ["O", "18f", 0.0079, 0.4502, 0.2467]], "relaxed_in": "r²SCAN+U (U = 3 eV on W)", "starting_structure": "a calculated one, made by putting other elements into a structure from the Materials Project or the Crystallography Open Database and relaxing it with the learned potential PET-OMat"}, "values": {"static_permittivity": 27.4, "electronic_permittivity": 5.16, "ionic_permittivity": 22.3, "refractive_index": 2.27, "principal_refractive_indices": [2.261, 2.261, 2.29], "birefringence": 0.03, "reflectance_below_the_gap": 0.151, "electronic_polarisability_Å3_per_formula_unit": 17.9, "static_permittivity_tensor": [[23.0, 0, 0], [0, 23.0, 0], [0, 0, 36.4]], "electronic_permittivity_tensor": [[5.11, 0, 0], [0, 5.11, 0], [0, 0, 5.25]], "born_charges_e": [{"site": "Sr", "mean": 2.52, "tensor": [[2.52, 0.05, 0], [-0.05, 2.52, 0], [0, 0, 2.54]]}, {"site": "Sc", "mean": 4.92, "tensor": [[4.92, -0.39, 0], [0.39, 4.92, 0], [0, 0, 4.93]]}, {"site": "W", "mean": 6.32, "tensor": [[6.47, 0.26, 0], [-0.26, 6.47, 0], [0, 0, 6.0]]}, {"site": "O", "mean": -2.71, "tensor": [[-3.02, -0.76, 1.11], [-0.77, -2.46, 0.77], [1.17, 0.87, -2.67]]}], "infrared_active_frequencies_cm-1": [110, 144, 238, 246, 288, 299, 331, 345, 534, 576], "permittivity_that_each_adds": [5.53, 1.76, 3.63, 3.72, 4.47, 0.09, 0.27, 0.9, 0.78, 1.14], "other_optical_frequencies_cm-1": [62, 117, 151, 210, 380, 404, 443, 825], "highest_polar_longitudinal_frequency_cm-1": 733}, "ground_state": {"method": "r²SCAN+U", "program": "dft", "energy_above_hull_meV_per_atom": 0, "magnetic_order": "antiferromagnetic"}, "notes_on_the_results": {"notes": ["Of the 22.3 that the ions add to the mean permittivity, 5.53 comes from the vibration at 110 cm⁻¹ (kinetic energy 62% Sr, 21% O and 16% W), 4.47 from that at 288 cm⁻¹ (62% O, 25% Sc and 12% W) and 3.72 from that at 246 cm⁻¹ (62% O and 31% W). The polar vibrations' mean frequency, weighted by what each adds and taken over inverse squares, is 174 cm⁻¹.", "The lowest optical vibration's kinetic energy is 87% O and 13% Sr, and the highest one's 100% O.", "Where the gap without exact exchange is narrow or closed, as it is here, HSE06's electronic permittivity can be far off.", "The structure's symmetry forbids piezoelectricity.", "For comparison, the crystal was relaxed again and calculated wholly in PBEsol, with a U of 6.2 eV on W. Its volume there is 0.8% smaller, and its space group is C2/m. Its gap on the k-mesh is then 1.40 eV. That gives a mean electronic permittivity of 4.88 and a static one of 29.9, with the lowest vibration at 69 cm⁻¹. That relaxation, and any run in PBEsol with phonons or Berry phases, count in this record's times, but not in its values.", "The remaining notes are on the crystal's structure and ground state.", "The crystal's relaxation began in space group I4/m with 10 atoms in the primitive cell, and didn't keep that symmetry.", "The lowest calculated mixture of competing phases rests on the fitted energy of W, with which that metal's compounds are usually off by 0.1 eV for each of its atoms, and seldom by over 0.3. Alloys and other metal-rich compounds of W are left out in r²SCAN+U, and one of them might lower the mixture."]}, "run_times": {"this_property": ["r²SCAN+U finite-difference Γ-point phonons with their ground state (20 atoms, 108 k-points, spin-polarised): 26 min on 16 vCPUs (AMD EPYC).", "r²SCAN+U single point with Berry-phase polarisation, 31 runs (20 atoms, 196 k-points, spin-polarised): 33 to 92 s each on 16 vCPUs (AMD EPYC), summing to 33 min.", "HSE06 single point (20 atoms, 32 k-points, spin-polarised): 6.1 min on 16 vCPUs (AMD EPYC).", "HSE06 DFPT permittivity and Born charges with their ground state (20 atoms, 32 k-points, further k-points of its own for the field's response, spin-polarised): 62 min on 32 vCPUs (AMD EPYC).", "PBEsol+U single point, 4 runs (20 atoms, spin-polarised): from 12 s (24 k-points, light settings) to 27 s (32 k-points) on 4 vCPUs (AMD EPYC), summing to 85 s.", "PBEsol+U search for the lowest filling of the orbitals, 2 runs (20 atoms, 12 k-points, spin-polarised, light settings): 14 to 56 s each on 4 vCPUs (AMD EPYC).", "PBEsol+U relaxation, 3 runs (20 atoms, spin-polarised): from 19 s (32 k-points, 3 steps) to 65 s (32 k-points, 24 steps) on 16 vCPUs (AMD EPYC), summing to 2.0 min.", "PBEsol+U single point with band energies, 3 runs (20 atoms, 168 k-points, spin-polarised): from 28 s (bands at 15 k-points) to 48 s (bands at 154 k-points) on 16 vCPUs (AMD EPYC), summing to 2.0 min.", "PBEsol+U DFPT Γ-point phonons, permittivity and Born charges with their ground state (20 atoms, 108 k-points, further k-points of its own for the field's response, spin-polarised): 6.3 min on 16 vCPUs (AMD EPYC).", "Together these used 53 vCPU-hours."]}}